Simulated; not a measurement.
{"material": "amorphous Sc₀.₈Al₀.₂O₁.₂₉N₀.₁₄ on GaN", "family": "amorphous insulators on GaN and silicon carbide", "design": {"channel": "GaN", "host": "Sc", "guest": "Al", "share": 0.2, "nitrogen": 0.1}, "what": "one periodic stack of amorphous Sc₀.₈Al₀.₂O₁.₂₉N₀.₁₄ and GaN(0001), with two interfaces", "formula": "Al10Ga120Sc40H18N128O72", "method": "Quenched from the melt with the learned potential PET-MAD, and partly relaxed in r²SCAN with the channel's inner planes held. The barriers use this stack's line-up, HSE06 edges for the channel, and dielectric-dependent PBE0 edges for the vibrating glass. The channel is two mirrored halves, whose backs are capped with hydrogen and face each other across a gap.", "check_against_measurements": {"summary": "Barriers for holes were compared with 18 photoemission values from three groups, mostly of simple oxides on GaN. A change of insulator within one group's values was 0.63 eV off, against 1.03 eV for predicting no change, but among the metal oxides alone it was hardly better than predicting no change. Barriers for electrons failed the same check (1.6 eV off, no better than no change), and oxynitrides, the interface's own dipole and the other properties are unchecked.", "properties": {"barrier for holes": {"bar": "missed, with an error in a change of 0.63 eV, where 0.5 was allowed and predicting no change gives 1.03", "least_change_taken_as_resolved": "0.65 eV"}}, "failed": {"barrier for electrons": "an error in a change of 1.63 eV, against a bar of 0.50 and 1.60 for predicting no change"}}, "known_limit": "Against 12 measured cases on GaN and SiC, ten of this method's conduction edges were within about 0.8 eV, as often high as low. MgO's was about 3 eV too low, and that of an oxide of Al and Ti 1.5 eV too high. So a change in the barrier for electrons between insulators was no better than predicting none.", "caveats": ["By our own rule, a cell is partly crystallised if its cations' strongest Bragg peak is over half a perfect crystal's. Glassy ones have 0.15 to 0.4 of it, and some lie between.", "The hybrid's gaps of these glasses can miss those of real films by about 2 eV either way. Silica's is 9.9 eV against a measured 8.9 (Afanas'ev and Stesmans, 2000), and MgO's barriers on GaN are 2.3 eV for holes and 0.1 for electrons, against a measured 1.2 and 2.8 (Supardan and colleagues, 2019)."], "quench_ps": 13.8, "partly_crystallised": false, "strongest_bragg_peak_of_the_cations": 0.257, "barriers_ev": {"electrons": 1.305, "holes": 0.728}, "r2scan_gap_at_one_k_point_ev": 2.203, "largest_force_left_ev_angstrom": 0.064, "structure_from_learned_potential": {"lattice_angstrom": [[9.567, 5.524, 0.0], [-9.567, 5.524, 0.0], [0.0, 0.0, 46.612]], "sites_fractional": [["Ga", 0.0, 0.4989, 0.601], ["Ga", 0.1691, 0.8324, 0.6022], ["Ga", 0.0006, 0.9983, 0.6022], ["Ga", 0.1674, 0.3353, 0.6012], ["Ga", 0.3359, 0.6663, 0.6021], ["Ga", 0.3346, 0.1658, 0.6009], ["Ga", 0.5052, 0.5028, 0.601], ["Ga", 0.6636, 0.8288, 0.6044], ["Ga", 0.4983, 0.9956, 0.6019], ["Ga", 0.6681, 0.3328, 0.6017], ["Ga", 0.8341, 0.6662, 0.601], ["Ga", 0.8341, 0.1638, 0.6029], ["N", 0.1682, 0.6658, 0.5882], ["N", 0.3329, 0.9989, 0.5877], ["N", 0.1663, 0.1665, 0.5886], ["N", 0.336, 0.5, 0.588], ["N", 0.4998, 0.8318, 0.588], ["N", 0.5026, 0.334, 0.5877], ["N", 0.6696, 0.6677, 0.5876], ["N", 0.832, 0.9962, 0.5895], ["N", 0.6673, 0.1642, 0.589], ["N", 0.8338, 0.4992, 0.588], ["N", 0.0021, 0.8334, 0.5882], ["N", 0.9991, 0.3305, 0.5877], ["Ga", 0.1672, 0.6668, 0.5464], ["Ga", 0.3332, 0.9995, 0.5461], ["Ga", 0.1664, 0.1665, 0.5464], ["Ga", 0.3338, 0.5003, 0.5462], ["Ga", 0.5003, 0.8331, 0.5465], ["Ga", 0.5006, 0.3336, 0.5461], ["Ga", 0.6671, 0.6674, 0.5462], ["Ga", 0.8325, 0.999, 0.5471], ["Ga", 0.6668, 0.1662, 0.5467], ["Ga", 0.8333, 0.4999, 0.5461], ["Ga", 0.0005, 0.8335, 0.5463], ["Ga", 0.9995, 0.3325, 0.5461], ["N", 0.0, 0.5, 0.5325], ["N", 0.1667, 0.8333, 0.5325], ["N", 0.0, 0.0, 0.5325], ["N", 0.1667, 0.3333, 0.5325], ["N", 0.3333, 0.6667, 0.5325], ["N", 0.3333, 0.1667, 0.5325], ["N", 0.5, 0.5, 0.5325], ["N", 0.6667, 0.8333, 0.5325], ["N", 0.5, 0.0, 0.5325], ["N", 0.6667, 0.3333, 0.5325], ["N", 0.8333, 0.6667, 0.5325], ["N", 0.8333, 0.1667, 0.5325], ["Ga", 0.0, 0.5, 0.4905], ["Ga", 0.1667, 0.8333, 0.4905], ["Ga", 0.0, 0.0, 0.4905], ["Ga", 0.1667, 0.3333, 0.4905], ["Ga", 0.3333, 0.6667, 0.4905], ["Ga", 0.3333, 0.1667, 0.4905], ["Ga", 0.5, 0.5, 0.4905], ["Ga", 0.6667, 0.8333, 0.4905], ["Ga", 0.5, 0.0, 0.4905], ["Ga", 0.6667, 0.3333, 0.4905], ["Ga", 0.8333, 0.6667, 0.4905], ["Ga", 0.8333, 0.1667, 0.4905], ["N", 0.1667, 0.6667, 0.4768], ["N", 0.3333, 1.0, 0.4768], ["N", 0.1667, 0.1667, 0.4768], ["N", 0.3333, 0.5, 0.4768], ["N", 0.5, 0.8333, 0.4768], ["N", 0.5, 0.3333, 0.4768], ["N", 0.6667, 0.6667, 0.4768], ["N", 0.8333, 1.0, 0.4768], ["N", 0.6667, 0.1667, 0.4768], ["N", 0.8333, 0.5, 0.4768], ["N", 0.0, 0.8333, 0.4768], ["N", 1.0, 0.3333, 0.4768], ["Ga", 0.1667, 0.6667, 0.4348], ["Ga", 0.3333, 1.0, 0.4348], ["Ga", 0.1667, 0.1667, 0.4348], ["Ga", 0.3333, 0.5, 0.4348], ["Ga", 0.5, 0.8333, 0.4348], ["Ga", 0.5, 0.3333, 0.4348], ["Ga", 0.6667, 0.6667, 0.4348], ["Ga", 0.8333, 1.0, 0.4348], ["Ga", 0.6667, 0.1667, 0.4348], ["Ga", 0.8333, 0.5, 0.4348], ["Ga", 0.0, 0.8333, 0.4348], ["Ga", 1.0, 0.3333, 0.4348], ["N", 0.0, 0.5, 0.4211], ["N", 0.1667, 0.8333, 0.4211], ["N", 0.0, 0.0, 0.4211], ["N", 0.1667, 0.3333, 0.4211], ["N", 0.3333, 0.6667, 0.4211], ["N", 0.3333, 0.1667, 0.4211], ["N", 0.5, 0.5, 0.4211], ["N", 0.6667, 0.8333, 0.4211], ["N", 0.5, 0.0, 0.4211], ["N", 0.6667, 0.3333, 0.4211], ["N", 0.8333, 0.6667, 0.4211], ["N", 0.8333, 0.1667, 0.4211], ["Ga", 0.0, 0.5, 0.3791], ["Ga", 0.1667, 0.8333, 0.3791], ["Ga", 0.0, 0.0, 0.3791], ["Ga", 0.1667, 0.3333, 0.3791], ["Ga", 0.3333, 0.6667, 0.3791], ["Ga", 0.3333, 0.1667, 0.3791], ["Ga", 0.5, 0.5, 0.3791], ["Ga", 0.6667, 0.8333, 0.3791], ["Ga", 0.5, 0.0, 0.3791], ["Ga", 0.6667, 0.3333, 0.3791], ["Ga", 0.8333, 0.6667, 0.3791], ["Ga", 0.8333, 0.1667, 0.3791], ["N", 0.1667, 0.6667, 0.3653], ["N", 0.3333, 1.0, 0.3653], ["N", 0.1667, 0.1667, 0.3653], ["N", 0.3333, 0.5, 0.3653], ["N", 0.5, 0.8333, 0.3653], ["N", 0.5, 0.3333, 0.3653], ["N", 0.6667, 0.6667, 0.3653], ["N", 0.8333, 1.0, 0.3653], ["N", 0.6667, 0.1667, 0.3653], ["N", 0.8333, 0.5, 0.3653], ["N", 0.0, 0.8333, 0.3653], ["N", 1.0, 0.3333, 0.3653], ["H", 0.3333, 1.0, 0.3435], ["H", 0.1667, 0.1667, 0.3435], ["H", 0.3333, 0.5, 0.3435], ["H", 0.5, 0.8333, 0.3435], ["H", 0.6667, 0.6667, 0.3435], ["H", 0.6667, 0.1667, 0.3435], ["H", 0.8333, 0.5, 0.3435], ["H", 0.0, 0.8333, 0.3435], ["H", 1.0, 0.3333, 0.3435], ["Ga", 0.9966, 0.4943, 0.0006], ["Ga", 0.162, 0.8294, 0.9992], ["Ga", 0.9981, 0.9991, 0.0007], ["Ga", 0.1646, 0.3279, 0.0003], ["Ga", 0.3295, 0.6635, 0.0003], ["Ga", 0.3321, 0.1643, 0.0008], ["Ga", 0.4983, 0.4965, 0.0016], ["Ga", 0.6624, 0.831, 0.0017], ["Ga", 0.497, 0.995, 0.0001], ["Ga", 0.6644, 0.3266, 0.9985], ["Ga", 0.829, 0.671, 0.0001], ["Ga", 0.8299, 0.164, 0.9992], ["N", 0.1614, 0.6632, 0.0138], ["N", 0.33, 0.9957, 0.0133], ["N", 0.1655, 0.1638, 0.0141], ["N", 0.3298, 0.4961, 0.0137], ["N", 0.4951, 0.8294, 0.0143], ["N", 0.5008, 0.3309, 0.0141], ["N", 0.6623, 0.6648, 0.0149], ["N", 0.8308, 0.9987, 0.0135], ["N", 0.6643, 0.1614, 0.0139], ["N", 0.8304, 0.5004, 0.0127], ["N", 0.9982, 0.833, 0.014], ["N", 0.9977, 0.328, 0.0136], ["Ga", 0.1658, 0.6665, 0.0556], ["Ga", 0.3329, 0.9992, 0.0554], ["Ga", 0.1668, 0.1665, 0.0559], ["Ga", 0.3328, 0.4998, 0.0557], ["Ga", 0.4993, 0.8331, 0.056], ["Ga", 0.5007, 0.3331, 0.0558], ["Ga", 0.6664, 0.6664, 0.0563], ["Ga", 0.8332, 0.0004, 0.0557], ["Ga", 0.6666, 0.1664, 0.0556], ["Ga", 0.8326, 0.5, 0.0551], ["Ga", 0.0001, 0.8332, 0.0557], ["Ga", 0.9996, 0.3325, 0.0557], ["N", 0.0, 0.5, 0.0695], ["N", 0.1667, 0.8333, 0.0695], ["N", 0.0, 0.0, 0.0695], ["N", 0.1667, 0.3333, 0.0695], ["N", 0.3333, 0.6667, 0.0695], ["N", 0.3333, 0.1667, 0.0695], ["N", 0.5, 0.5, 0.0695], ["N", 0.6667, 0.8333, 0.0695], ["N", 0.5, 0.0, 0.0695], ["N", 0.6667, 0.3333, 0.0695], ["N", 0.8333, 0.6667, 0.0695], ["N", 0.8333, 0.1667, 0.0695], ["Ga", 0.0, 0.5, 0.1114], ["Ga", 0.1667, 0.8333, 0.1114], ["Ga", 0.0, 0.0, 0.1114], ["Ga", 0.1667, 0.3333, 0.1114], ["Ga", 0.3333, 0.6667, 0.1114], ["Ga", 0.3333, 0.1667, 0.1114], ["Ga", 0.5, 0.5, 0.1114], ["Ga", 0.6667, 0.8333, 0.1114], ["Ga", 0.5, 0.0, 0.1114], ["Ga", 0.6667, 0.3333, 0.1114], ["Ga", 0.8333, 0.6667, 0.1114], ["Ga", 0.8333, 0.1667, 0.1114], ["N", 0.1667, 0.6667, 0.1252], ["N", 0.3333, 1.0, 0.1252], ["N", 0.1667, 0.1667, 0.1252], ["N", 0.3333, 0.5, 0.1252], ["N", 0.5, 0.8333, 0.1252], ["N", 0.5, 0.3333, 0.1252], ["N", 0.6667, 0.6667, 0.1252], ["N", 0.8333, 1.0, 0.1252], ["N", 0.6667, 0.1667, 0.1252], ["N", 0.8333, 0.5, 0.1252], ["N", 0.0, 0.8333, 0.1252], ["N", 1.0, 0.3333, 0.1252], ["Ga", 0.1667, 0.6667, 0.1672], ["Ga", 0.3333, 1.0, 0.1672], ["Ga", 0.1667, 0.1667, 0.1672], ["Ga", 0.3333, 0.5, 0.1672], ["Ga", 0.5, 0.8333, 0.1672], ["Ga", 0.5, 0.3333, 0.1672], ["Ga", 0.6667, 0.6667, 0.1672], ["Ga", 0.8333, 1.0, 0.1672], ["Ga", 0.6667, 0.1667, 0.1672], ["Ga", 0.8333, 0.5, 0.1672], ["Ga", 0.0, 0.8333, 0.1672], ["Ga", 1.0, 0.3333, 0.1672], ["N", 0.0, 0.5, 0.1809], ["N", 0.1667, 0.8333, 0.1809], ["N", 0.0, 0.0, 0.1809], ["N", 0.1667, 0.3333, 0.1809], ["N", 0.3333, 0.6667, 0.1809], ["N", 0.3333, 0.1667, 0.1809], ["N", 0.5, 0.5, 0.1809], ["N", 0.6667, 0.8333, 0.1809], ["N", 0.5, 0.0, 0.1809], ["N", 0.6667, 0.3333, 0.1809], ["N", 0.8333, 0.6667, 0.1809], ["N", 0.8333, 0.1667, 0.1809], ["Ga", 0.0, 0.5, 0.2229], ["Ga", 0.1667, 0.8333, 0.2229], ["Ga", 0.0, 0.0, 0.2229], ["Ga", 0.1667, 0.3333, 0.2229], ["Ga", 0.3333, 0.6667, 0.2229], ["Ga", 0.3333, 0.1667, 0.2229], ["Ga", 0.5, 0.5, 0.2229], ["Ga", 0.6667, 0.8333, 0.2229], ["Ga", 0.5, 0.0, 0.2229], ["Ga", 0.6667, 0.3333, 0.2229], ["Ga", 0.8333, 0.6667, 0.2229], ["Ga", 0.8333, 0.1667, 0.2229], ["N", 0.1667, 0.6667, 0.2366], ["N", 0.3333, 1.0, 0.2366], ["N", 0.1667, 0.1667, 0.2366], ["N", 0.3333, 0.5, 0.2366], ["N", 0.5, 0.8333, 0.2366], ["N", 0.5, 0.3333, 0.2366], ["N", 0.6667, 0.6667, 0.2366], ["N", 0.8333, 1.0, 0.2366], ["N", 0.6667, 0.1667, 0.2366], ["N", 0.8333, 0.5, 0.2366], ["N", 0.0, 0.8333, 0.2366], ["N", 1.0, 0.3333, 0.2366], ["H", 0.3333, 1.0, 0.2585], ["H", 0.1667, 0.1667, 0.2585], ["H", 0.3333, 0.5, 0.2585], ["H", 0.5, 0.8333, 0.2585], ["H", 0.6667, 0.6667, 0.2585], ["H", 0.6667, 0.1667, 0.2585], ["H", 0.8333, 0.5, 0.2585], ["H", 0.0, 0.8333, 0.2585], ["H", 1.0, 0.3333, 0.2585], ["O", 0.1007, 0.5468, 0.8], ["Al", 0.2317, 0.2261, 0.8158], ["Sc", 0.9237, 0.8938, 0.7198], ["O", 0.6741, 0.2569, 0.7585], ["O", 0.1367, 0.8304, 0.7974], ["O", 0.9258, 0.819, 0.8987], ["O", 0.494, 0.8166, 0.6878], ["O", 0.6481, 0.5138, 0.8611], ["O", 0.0022, 0.4812, 0.6402], ["O", 0.8432, 0.8916, 0.8477], ["O", 0.3103, 0.4007, 0.8037], ["O", 0.6665, 0.1483, 0.9112], ["O", 0.6545, 0.026, 0.853], ["O", 0.8338, 0.0256, 0.9081], ["N", 0.8161, 0.6876, 0.959], ["O", 0.8131, 0.4689, 0.6928], ["N", 0.6798, 0.3148, 0.9583], ["O", 0.359, 0.8458, 0.8474], ["Al", 0.6461, 0.6675, 0.947], ["O", 0.5167, 0.5097, 0.6412], ["Sc", 0.1596, 0.4936, 0.9388], ["O", 0.1546, 0.8268, 0.6421], ["O", 0.7537, 0.3059, 0.8518], ["Sc", 0.0042, 0.9896, 0.8743], ["Sc", 0.0628, 0.9547, 0.7785], ["O", 0.1479, 0.1548, 0.9045], ["Al", 0.1568, 0.5075, 0.6583], ["Sc", 0.6377, 0.319, 0.7203], ["Sc", 0.3526, 0.5556, 0.778], ["O", 0.6325, 0.6496, 0.6907], ["O", 0.3833, 0.7038, 0.8063], ["O", 0.6935, 0.9292, 0.7981], ["Sc", 0.9979, 0.1493, 0.6655], ["Sc", 0.4978, 0.1555, 0.6624], ["Al", 0.81, 0.2844, 0.9357], ["O", 0.868, 0.0152, 0.6965], ["Sc", 0.0077, 0.6303, 0.7055], ["Sc", 0.468, 0.4728, 0.8361], ["O", 0.046, 0.6528, 0.7454], ["O", 0.6481, 0.8164, 0.9619], ["O", 0.3008, 0.6565, 0.9615], ["Sc", 0.2997, 0.8064, 0.9338], ["O", 0.147, 0.8244, 0.9592], ["N", 0.3058, 0.2846, 0.8529], ["O", 0.3076, 0.4427, 0.7424], ["Sc", 0.5429, 0.8315, 0.8289], ["O", 0.848, 0.676, 0.6412], ["O", 0.3002, 0.126, 0.7993], ["Sc", 0.6865, 0.1037, 0.7752], ["O", 0.6114, 0.661, 0.9101], ["O", 0.1142, 0.0085, 0.7377], ["O", 0.9756, 0.4625, 0.9605], ["O", 0.5544, 0.6913, 0.854], ["Sc", 0.4983, 0.2459, 0.7806], ["O", 0.851, 0.1694, 0.643], ["Al", 0.5105, 0.6816, 0.6666], ["O", 0.352, 0.1856, 0.9615], ["O", 0.0079, 0.9876, 0.6429], ["Sc", 0.3192, 0.1441, 0.8816], ["O", 0.6777, 0.3356, 0.642], ["Sc", 0.6454, 0.9583, 0.9347], ["Sc", 0.2897, 0.9693, 0.8249], ["Sc", 0.18, 0.3342, 0.8758], ["O", 0.432, 0.2177, 0.7405], ["O", 0.1649, 0.3164, 0.9597], ["O", 0.985, 0.1783, 0.8579], ["Sc", 0.7328, 0.7119, 0.8745], ["Sc", 0.2209, 0.6327, 0.8361], ["O", 0.3586, 0.5133, 0.6856], ["Sc", 0.9997, 0.1501, 0.9353], ["O", 0.6776, 0.9677, 0.743], ["O", 0.5063, 0.3337, 0.6875], ["O", 0.6323, 0.8018, 0.642], ["O", 0.3481, 0.0071, 0.6899], ["Sc", 0.6685, 0.9879, 0.6992], ["O", 0.8711, 0.5621, 0.7965], ["Sc", 0.1935, 0.3892, 0.709], ["Sc", 0.8223, 0.1613, 0.8816], ["Sc", 0.876, 0.0594, 0.8221], ["O", 0.3486, 0.0005, 0.9097], ["O", 0.1747, 0.3489, 0.6417], ["O", 0.1704, 0.6342, 0.6862], ["Sc", 0.47, 0.9681, 0.8821], ["O", 0.2964, 0.4527, 0.912], ["Sc", 0.9956, 0.8455, 0.9397], ["Al", 0.6926, 0.8394, 0.7651], ["O", 0.0561, 0.1054, 0.8041], ["Al", 0.6226, 0.1534, 0.8357], ["O", 0.5694, 0.4266, 0.8022], ["O", 0.2889, 0.5281, 0.8585], ["Al", 0.0454, 0.6553, 0.7823], ["N", 0.1655, 0.6336, 0.9097], ["O", 0.505, 0.5077, 0.9612], ["O", 0.9998, 0.0045, 0.9606], ["Sc", 0.3517, 0.3441, 0.6609], ["O", 0.975, 0.3168, 0.9106], ["N", 0.8284, 0.4506, 0.9078], ["Sc", 0.903, 0.4234, 0.8194], ["O", 0.0224, 0.5151, 0.8548], ["O", 0.6579, 0.4922, 0.7399], ["Al", 0.0026, 0.8282, 0.654], ["Sc", 0.327, 0.8297, 0.6685], ["O", 0.4938, 0.9858, 0.9599], ["O", 0.0249, 0.3495, 0.6853], ["Sc", 0.5155, 0.542, 0.7253], ["Sc", 0.7154, 0.5906, 0.7765], ["O", 0.9866, 0.7962, 0.6917], ["Sc", 0.4259, 0.6441, 0.8927], ["O", 0.4718, 0.9874, 0.641], ["N", 0.4801, 0.8342, 0.9093], ["O", 0.321, 0.6516, 0.6422], ["Sc", 0.8391, 0.3283, 0.6653], ["O", 0.3555, 0.188, 0.6401], ["O", 0.8304, 0.1562, 0.9582], ["O", 0.6668, 0.1735, 0.6918], ["O", 0.8269, 0.212, 0.8065], ["O", 0.4736, 0.2927, 0.9093], ["Sc", 0.6543, 0.3647, 0.8823], ["Sc", 0.3559, 0.3435, 0.9379], ["Sc", 0.6867, 0.5279, 0.6665], ["Sc", 0.4925, 0.1554, 0.9394], ["N", 0.8584, 0.8326, 0.7625], ["O", 0.5291, 0.0879, 0.8032], ["O", 0.1725, 0.9863, 0.8558], ["O", 0.1925, 0.2195, 0.6919], ["Sc", 0.2841, 0.1161, 0.7131], ["Al", 0.0021, 0.5163, 0.8922], ["O", 0.4801, 0.1401, 0.8576], ["Sc", 0.8277, 0.5148, 0.9479], ["N", 0.5592, 0.6545, 0.7639]]}, "structure_after_r2scan": {"lattice_angstrom": [[9.567, 5.524, 0.0], [-9.567, 5.524, 0.0], [0.0, 0.0, 46.612]], "sites_fractional": [["Ga", 0.0032, 0.5011, 0.6014], ["Ga", 0.1682, 0.8349, 0.6024], ["Ga", 0.0, 0.0, 0.6018], ["Ga", 0.1654, 0.3329, 0.6006], ["Ga", 0.3354, 0.6695, 0.6022], ["Ga", 0.3345, 0.1671, 0.6009], ["Ga", 0.5036, 0.5025, 0.6004], ["Ga", 0.6619, 0.8288, 0.605], ["Ga", 0.498, 0.9979, 0.6021], ["Ga", 0.6687, 0.3354, 0.6015], ["Ga", 0.8341, 0.6677, 0.6012], ["Ga", 0.8336, 0.1658, 0.6028], ["N", 0.1685, 0.6689, 0.5883], ["N", 0.3326, 0.0002, 0.5878], ["N", 0.1663, 0.1658, 0.5879], ["N", 0.3342, 0.5014, 0.5883], ["N", 0.5002, 0.8341, 0.5882], ["N", 0.5026, 0.3346, 0.5874], ["N", 0.6692, 0.6685, 0.5878], ["N", 0.8305, 0.9971, 0.5897], ["N", 0.6671, 0.1663, 0.589], ["N", 0.8361, 0.5016, 0.5883], ["N", 0.0012, 0.8345, 0.5882], ["N", 0.9987, 0.3319, 0.5876], ["Ga", 0.1672, 0.6673, 0.5465], ["Ga", 0.3332, 0.9997, 0.5463], ["Ga", 0.1665, 0.1664, 0.5461], ["Ga", 0.3335, 0.5006, 0.5463], ["Ga", 0.5004, 0.8335, 0.5467], ["Ga", 0.5006, 0.3336, 0.5459], ["Ga", 0.6673, 0.6678, 0.5463], ["Ga", 0.8322, 0.9991, 0.5472], ["Ga", 0.6667, 0.1663, 0.5468], ["Ga", 0.8338, 0.5004, 0.5463], ["Ga", 0.0005, 0.8336, 0.5463], ["Ga", 0.9994, 0.3328, 0.5461], ["N", 0.0, 0.5, 0.5325], ["N", 0.1667, 0.8333, 0.5325], ["N", 0.0, 0.0, 0.5325], ["N", 0.1667, 0.3333, 0.5325], ["N", 0.3333, 0.6667, 0.5325], ["N", 0.3333, 0.1667, 0.5325], ["N", 0.5, 0.5, 0.5325], ["N", 0.6667, 0.8333, 0.5325], ["N", 0.5, 0.0, 0.5325], ["N", 0.6667, 0.3333, 0.5325], ["N", 0.8333, 0.6667, 0.5325], ["N", 0.8333, 0.1667, 0.5325], ["Ga", 0.0, 0.5, 0.4905], ["Ga", 0.1667, 0.8333, 0.4905], ["Ga", 0.0, 0.0, 0.4905], ["Ga", 0.1667, 0.3333, 0.4905], ["Ga", 0.3333, 0.6667, 0.4905], ["Ga", 0.3333, 0.1667, 0.4905], ["Ga", 0.5, 0.5, 0.4905], ["Ga", 0.6667, 0.8333, 0.4905], ["Ga", 0.5, 0.0, 0.4905], ["Ga", 0.6667, 0.3333, 0.4905], ["Ga", 0.8333, 0.6667, 0.4905], ["Ga", 0.8333, 0.1667, 0.4905], ["N", 0.1667, 0.6667, 0.4768], ["N", 0.3333, 1.0, 0.4768], ["N", 0.1667, 0.1667, 0.4768], ["N", 0.3333, 0.5, 0.4768], ["N", 0.5, 0.8333, 0.4768], ["N", 0.5, 0.3333, 0.4768], ["N", 0.6667, 0.6667, 0.4768], ["N", 0.8333, 1.0, 0.4768], ["N", 0.6667, 0.1667, 0.4768], ["N", 0.8333, 0.5, 0.4768], ["N", 0.0, 0.8333, 0.4768], ["N", 1.0, 0.3333, 0.4768], ["Ga", 0.1667, 0.6667, 0.4348], ["Ga", 0.3333, 1.0, 0.4348], ["Ga", 0.1667, 0.1667, 0.4348], ["Ga", 0.3333, 0.5, 0.4348], ["Ga", 0.5, 0.8333, 0.4348], ["Ga", 0.5, 0.3333, 0.4348], ["Ga", 0.6667, 0.6667, 0.4348], ["Ga", 0.8333, 1.0, 0.4348], ["Ga", 0.6667, 0.1667, 0.4348], ["Ga", 0.8333, 0.5, 0.4348], ["Ga", 0.0, 0.8333, 0.4348], ["Ga", 1.0, 0.3333, 0.4348], ["N", 0.0, 0.5, 0.4211], ["N", 0.1667, 0.8333, 0.4211], ["N", 0.0, 0.0, 0.4211], ["N", 0.1667, 0.3333, 0.4211], ["N", 0.3333, 0.6667, 0.4211], ["N", 0.3333, 0.1667, 0.4211], ["N", 0.5, 0.5, 0.4211], ["N", 0.6667, 0.8333, 0.4211], ["N", 0.5, 0.0, 0.4211], ["N", 0.6667, 0.3333, 0.4211], ["N", 0.8333, 0.6667, 0.4211], ["N", 0.8333, 0.1667, 0.4211], ["Ga", 0.0, 0.5, 0.3791], ["Ga", 0.1667, 0.8333, 0.3791], ["Ga", 0.0, 0.0, 0.3791], ["Ga", 0.1667, 0.3333, 0.3791], ["Ga", 0.3333, 0.6667, 0.3791], ["Ga", 0.3333, 0.1667, 0.3791], ["Ga", 0.5, 0.5, 0.3791], ["Ga", 0.6667, 0.8333, 0.3791], ["Ga", 0.5, 0.0, 0.3791], ["Ga", 0.6667, 0.3333, 0.3791], ["Ga", 0.8333, 0.6667, 0.3791], ["Ga", 0.8333, 0.1667, 0.3791], ["N", 0.1667, 0.6667, 0.3653], ["N", 0.3333, 1.0, 0.3653], ["N", 0.1667, 0.1667, 0.3653], ["N", 0.3333, 0.5, 0.3653], ["N", 0.5, 0.8333, 0.3653], ["N", 0.5, 0.3333, 0.3653], ["N", 0.6667, 0.6667, 0.3653], ["N", 0.8333, 1.0, 0.3653], ["N", 0.6667, 0.1667, 0.3653], ["N", 0.8333, 0.5, 0.3653], ["N", 0.0, 0.8333, 0.3653], ["N", 1.0, 0.3333, 0.3653], ["H", 0.3333, 1.0, 0.3435], ["H", 0.1667, 0.1667, 0.3435], ["H", 0.3333, 0.5, 0.3435], ["H", 0.5, 0.8333, 0.3435], ["H", 0.6667, 0.6667, 0.3435], ["H", 0.6667, 0.1667, 0.3435], ["H", 0.8333, 0.5, 0.3435], ["H", 0.0, 0.8333, 0.3435], ["H", 1.0, 0.3333, 0.3435], ["Ga", 0.9996, 0.4958, 0.0009], ["Ga", 0.1648, 0.8325, 0.9991], ["Ga", 0.0009, 0.0019, 0.0007], ["Ga", 0.1676, 0.3313, 0.9998], ["Ga", 0.3314, 0.6662, 0.9996], ["Ga", 0.3351, 0.1679, 0.0003], ["Ga", 0.501, 0.4997, 0.0012], ["Ga", 0.6641, 0.8334, 0.0016], ["Ga", 0.4996, 0.9981, 0.9998], ["Ga", 0.6676, 0.3297, 0.9985], ["Ga", 0.8316, 0.6753, 0.0], ["Ga", 0.832, 0.1648, 0.9999], ["N", 0.1638, 0.6656, 0.0136], ["N", 0.3327, 0.999, 0.0131], ["N", 0.1683, 0.1669, 0.0139], ["N", 0.3326, 0.4993, 0.0134], ["N", 0.4969, 0.8319, 0.014], ["N", 0.5036, 0.3342, 0.0139], ["N", 0.6643, 0.6676, 0.0149], ["N", 0.8331, 0.9998, 0.0138], ["N", 0.6666, 0.164, 0.014], ["N", 0.8339, 0.5038, 0.0125], ["N", 0.0011, 0.8361, 0.014], ["N", 0.0002, 0.3298, 0.0138], ["Ga", 0.1663, 0.6669, 0.0555], ["Ga", 0.3332, 0.9997, 0.0553], ["Ga", 0.1672, 0.1669, 0.0557], ["Ga", 0.3331, 0.5001, 0.0555], ["Ga", 0.4992, 0.8332, 0.0558], ["Ga", 0.501, 0.3335, 0.0556], ["Ga", 0.6665, 0.6667, 0.0563], ["Ga", 0.8335, 0.0003, 0.0558], ["Ga", 0.6666, 0.1664, 0.0556], ["Ga", 0.833, 0.5005, 0.055], ["Ga", 0.0004, 0.8336, 0.0557], ["Ga", 0.0001, 0.3326, 0.0557], ["N", 0.0, 0.5, 0.0695], ["N", 0.1667, 0.8333, 0.0695], ["N", 0.0, 0.0, 0.0695], ["N", 0.1667, 0.3333, 0.0695], ["N", 0.3333, 0.6667, 0.0695], ["N", 0.3333, 0.1667, 0.0695], ["N", 0.5, 0.5, 0.0695], ["N", 0.6667, 0.8333, 0.0695], ["N", 0.5, 0.0, 0.0695], ["N", 0.6667, 0.3333, 0.0695], ["N", 0.8333, 0.6667, 0.0695], ["N", 0.8333, 0.1667, 0.0695], ["Ga", 0.0, 0.5, 0.1114], ["Ga", 0.1667, 0.8333, 0.1114], ["Ga", 0.0, 0.0, 0.1114], ["Ga", 0.1667, 0.3333, 0.1114], ["Ga", 0.3333, 0.6667, 0.1114], ["Ga", 0.3333, 0.1667, 0.1114], ["Ga", 0.5, 0.5, 0.1114], ["Ga", 0.6667, 0.8333, 0.1114], ["Ga", 0.5, 0.0, 0.1114], ["Ga", 0.6667, 0.3333, 0.1114], ["Ga", 0.8333, 0.6667, 0.1114], ["Ga", 0.8333, 0.1667, 0.1114], ["N", 0.1667, 0.6667, 0.1252], ["N", 0.3333, 1.0, 0.1252], ["N", 0.1667, 0.1667, 0.1252], ["N", 0.3333, 0.5, 0.1252], ["N", 0.5, 0.8333, 0.1252], ["N", 0.5, 0.3333, 0.1252], ["N", 0.6667, 0.6667, 0.1252], ["N", 0.8333, 1.0, 0.1252], ["N", 0.6667, 0.1667, 0.1252], ["N", 0.8333, 0.5, 0.1252], ["N", 0.0, 0.8333, 0.1252], ["N", 1.0, 0.3333, 0.1252], ["Ga", 0.1667, 0.6667, 0.1672], ["Ga", 0.3333, 1.0, 0.1672], ["Ga", 0.1667, 0.1667, 0.1672], ["Ga", 0.3333, 0.5, 0.1672], ["Ga", 0.5, 0.8333, 0.1672], ["Ga", 0.5, 0.3333, 0.1672], ["Ga", 0.6667, 0.6667, 0.1672], ["Ga", 0.8333, 1.0, 0.1672], ["Ga", 0.6667, 0.1667, 0.1672], ["Ga", 0.8333, 0.5, 0.1672], ["Ga", 0.0, 0.8333, 0.1672], ["Ga", 1.0, 0.3333, 0.1672], ["N", 0.0, 0.5, 0.1809], ["N", 0.1667, 0.8333, 0.1809], ["N", 0.0, 0.0, 0.1809], ["N", 0.1667, 0.3333, 0.1809], ["N", 0.3333, 0.6667, 0.1809], ["N", 0.3333, 0.1667, 0.1809], ["N", 0.5, 0.5, 0.1809], ["N", 0.6667, 0.8333, 0.1809], ["N", 0.5, 0.0, 0.1809], ["N", 0.6667, 0.3333, 0.1809], ["N", 0.8333, 0.6667, 0.1809], ["N", 0.8333, 0.1667, 0.1809], ["Ga", 0.0, 0.5, 0.2229], ["Ga", 0.1667, 0.8333, 0.2229], ["Ga", 0.0, 0.0, 0.2229], ["Ga", 0.1667, 0.3333, 0.2229], ["Ga", 0.3333, 0.6667, 0.2229], ["Ga", 0.3333, 0.1667, 0.2229], ["Ga", 0.5, 0.5, 0.2229], ["Ga", 0.6667, 0.8333, 0.2229], ["Ga", 0.5, 0.0, 0.2229], ["Ga", 0.6667, 0.3333, 0.2229], ["Ga", 0.8333, 0.6667, 0.2229], ["Ga", 0.8333, 0.1667, 0.2229], ["N", 0.1667, 0.6667, 0.2366], ["N", 0.3333, 1.0, 0.2366], ["N", 0.1667, 0.1667, 0.2366], ["N", 0.3333, 0.5, 0.2366], ["N", 0.5, 0.8333, 0.2366], ["N", 0.5, 0.3333, 0.2366], ["N", 0.6667, 0.6667, 0.2366], ["N", 0.8333, 1.0, 0.2366], ["N", 0.6667, 0.1667, 0.2366], ["N", 0.8333, 0.5, 0.2366], ["N", 0.0, 0.8333, 0.2366], ["N", 1.0, 0.3333, 0.2366], ["H", 0.3333, 1.0, 0.2585], ["H", 0.1667, 0.1667, 0.2585], ["H", 0.3333, 0.5, 0.2585], ["H", 0.5, 0.8333, 0.2585], ["H", 0.6667, 0.6667, 0.2585], ["H", 0.6667, 0.1667, 0.2585], ["H", 0.8333, 0.5, 0.2585], ["H", 0.0, 0.8333, 0.2585], ["H", 1.0, 0.3333, 0.2585], ["O", 0.1076, 0.5559, 0.8], ["Al", 0.2427, 0.2434, 0.8158], ["Sc", 0.9428, 0.9228, 0.7212], ["O", 0.6596, 0.249, 0.7564], ["O", 0.1567, 0.847, 0.7977], ["O", 0.9403, 0.8297, 0.8977], ["O", 0.4925, 0.8296, 0.6882], ["O", 0.6673, 0.5294, 0.8608], ["O", 0.0151, 0.4892, 0.6406], ["O", 0.8531, 0.9079, 0.848], ["O", 0.33, 0.4159, 0.8025], ["O", 0.6773, 0.1598, 0.9119], ["O", 0.6714, 0.0414, 0.853], ["O", 0.8422, 0.0315, 0.9079], ["N", 0.821, 0.693, 0.9589], ["O", 0.8157, 0.4799, 0.6917], ["N", 0.6887, 0.3211, 0.9584], ["O", 0.3759, 0.8643, 0.8479], ["Al", 0.6511, 0.6737, 0.9466], ["O", 0.5118, 0.5033, 0.6402], ["Sc", 0.1614, 0.5016, 0.9371], ["O", 0.1537, 0.8378, 0.6422], ["O", 0.776, 0.3216, 0.8543], ["Sc", 0.0182, 0.0032, 0.874], ["Sc", 0.0789, 0.9734, 0.7801], ["O", 0.1599, 0.1677, 0.904], ["Al", 0.1684, 0.5274, 0.6618], ["Sc", 0.6494, 0.3351, 0.7192], ["Sc", 0.3652, 0.5739, 0.7783], ["O", 0.5998, 0.6348, 0.691], ["O", 0.3932, 0.7247, 0.8057], ["O", 0.7016, 0.9416, 0.7985], ["Sc", 0.9984, 0.1556, 0.6642], ["Sc", 0.5037, 0.1672, 0.6623], ["Al", 0.8246, 0.2904, 0.938], ["O", 0.8721, 0.0295, 0.6972], ["Sc", 0.0038, 0.6447, 0.7064], ["Sc", 0.4942, 0.4858, 0.8346], ["O", 0.0496, 0.6711, 0.7461], ["O", 0.6523, 0.8213, 0.9619], ["O", 0.3038, 0.6629, 0.9609], ["Sc", 0.3097, 0.8197, 0.9337], ["O", 0.1516, 0.8321, 0.9593], ["N", 0.3232, 0.3053, 0.8525], ["O", 0.3185, 0.4782, 0.7407], ["Sc", 0.5516, 0.8445, 0.8297], ["O", 0.8463, 0.6815, 0.6415], ["O", 0.3065, 0.1404, 0.7986], ["Sc", 0.6805, 0.1056, 0.7755], ["O", 0.6199, 0.6722, 0.9098], ["O", 0.1323, 0.032, 0.7396], ["O", 0.9791, 0.4612, 0.9607], ["O", 0.5602, 0.696, 0.8533], ["Sc", 0.5046, 0.2617, 0.7803], ["O", 0.8501, 0.176, 0.643], ["Al", 0.4964, 0.6901, 0.6673], ["O", 0.3595, 0.1942, 0.9612], ["O", 0.0032, 0.9916, 0.6425], ["Sc", 0.3351, 0.1608, 0.8811], ["O", 0.6804, 0.3437, 0.6417], ["Sc", 0.6556, 0.9658, 0.9346], ["Sc", 0.312, 0.9903, 0.8245], ["Sc", 0.1925, 0.3493, 0.8754], ["O", 0.4432, 0.2784, 0.741], ["O", 0.1717, 0.325, 0.9594], ["O", 0.9962, 0.1965, 0.8582], ["Sc", 0.7437, 0.7262, 0.8746], ["Sc", 0.2301, 0.6567, 0.8355], ["O", 0.3203, 0.5133, 0.6806], ["Sc", 0.008, 0.1566, 0.9351], ["O", 0.6791, 0.973, 0.7435], ["O", 0.5075, 0.3391, 0.6875], ["O", 0.6267, 0.7972, 0.6425], ["O", 0.3584, 0.0258, 0.6917], ["Sc", 0.671, 0.9987, 0.6998], ["O", 0.8891, 0.587, 0.7974], ["Sc", 0.1866, 0.388, 0.7102], ["Sc", 0.8354, 0.1782, 0.883], ["Sc", 0.8817, 0.0747, 0.8232], ["O", 0.3609, 0.0146, 0.9091], ["O", 0.1663, 0.3267, 0.6403], ["O", 0.1677, 0.657, 0.6866], ["Sc", 0.4887, 0.9884, 0.8821], ["O", 0.3043, 0.465, 0.9116], ["Sc", 0.0003, 0.8511, 0.9395], ["Al", 0.7023, 0.8506, 0.7659], ["O", 0.0649, 0.1249, 0.8048], ["Al", 0.6496, 0.174, 0.8346], ["O", 0.593, 0.4388, 0.802], ["O", 0.2808, 0.5441, 0.8591], ["Al", 0.0619, 0.6735, 0.7827], ["N", 0.1713, 0.6511, 0.9101], ["O", 0.5103, 0.5144, 0.961], ["O", 0.005, 0.0086, 0.9607], ["Sc", 0.3443, 0.3456, 0.66], ["O", 0.978, 0.3141, 0.9141], ["N", 0.8423, 0.4735, 0.9077], ["Sc", 0.9122, 0.4492, 0.8208], ["O", 0.0295, 0.5732, 0.8535], ["O", 0.6928, 0.5183, 0.7389], ["Al", 0.9998, 0.8351, 0.6544], ["Sc", 0.3255, 0.8463, 0.6693], ["O", 0.4993, 0.993, 0.9597], ["O", 0.0274, 0.3622, 0.686], ["Sc", 0.5223, 0.534, 0.7285], ["Sc", 0.7399, 0.613, 0.7758], ["O", 0.9856, 0.812, 0.6923], ["Sc", 0.4339, 0.6554, 0.8918], ["O", 0.4727, 0.9969, 0.6412], ["N", 0.4906, 0.8463, 0.9084], ["O", 0.324, 0.6683, 0.6423], ["Sc", 0.846, 0.3409, 0.6648], ["O", 0.3562, 0.1919, 0.64], ["O", 0.8337, 0.1554, 0.9593], ["O", 0.674, 0.1863, 0.6918], ["O", 0.813, 0.2236, 0.808], ["O", 0.4847, 0.3065, 0.9096], ["Sc", 0.6668, 0.3767, 0.8828], ["Sc", 0.3612, 0.3518, 0.9374], ["Sc", 0.6786, 0.5339, 0.6659], ["Sc", 0.5018, 0.1657, 0.9391], ["N", 0.873, 0.8532, 0.7632], ["O", 0.5311, 0.097, 0.8043], ["O", 0.189, 0.007, 0.855], ["O", 0.195, 0.2254, 0.693], ["Sc", 0.3004, 0.1416, 0.7143], ["Al", 0.0119, 0.5714, 0.8905], ["O", 0.503, 0.163, 0.8577], ["Sc", 0.8364, 0.5214, 0.9485], ["N", 0.5745, 0.6618, 0.766]]}, "definitions": "The barrier for holes is the channel's valence edge less the insulator's, and that for electrons is the insulator's conduction edge less the channel's. By our own rule, the glass's valence edge passes over one filled level for every 20 anions, which in oxides usually puts it 0.2 to 0.7 eV under the highest, and with nitrogen can put it further. Its conduction edge passes over up to as many empty levels that are spread over fewer than ten atoms.", "run_times": ["r²SCAN and HSE06 on the channel's crystal (4 atoms): 11 s on 16 vCPUs (Intel Xeon).", "melt, quench and vibrations of the glass with PET-MAD, 6 runs (109 atoms): 1,763 to 2,890 s each on 4 vCPUs (AMD EPYC).", "r²SCAN relaxation of the glass in the DFT code, 6 runs (109 atoms): 125 to 266 s each on 16 vCPUs (AMD EPYC, Intel Xeon).", "levels of the glass in the DFT code, once with HSE06 and twice with dielectric-dependent PBE0, 6 runs (109 atoms): 244 to 456 s each on 16 vCPUs (AMD EPYC, Intel Xeon).", "melt and quench of the insulator on the channel with PET-MAD, 10 runs (298 atoms): 784 to 1,813 s each on 16 vCPUs (AMD EPYC, Intel Xeon).", "r²SCAN relaxation of the stack in the DFT code, 10 runs (388 atoms): 378 to 785 s each on 16 vCPUs (AMD EPYC, Intel Xeon)."]}